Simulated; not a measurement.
{"formula": "Ag2GeSeS2", "space_group": "Cmc2_1", "property": "Seebeck coefficient against doping and temperature", "of": {"carriers": "electrons"}, "method": {"name": "Boltzmann equation at a constant relaxation time, on r²SCAN's bands with spin–orbit coupling", "program": "The DFT code and BoltzTraP2 26.3.1", "known_error": "In our tests on 18 doped crystals with gaps under 1 eV in r²SCAN, it missed 76 measured coefficients by 24 μV/K in the median, and nine in ten by under 100."}, "notes": ["BoltzTraP2 interpolated the bands from 152 k-points that symmetry leaves distinct, and misses further points near the edges by about 2 meV.", "Each mass is that of one parabolic band with as many electrons and the same conductivity or Seebeck coefficient. Those are of the electrons alone, and count the undoped crystal's own among them.", "The values without an axis are for grains of all orientations side by side.", "While one sign of carrier conducts, the coefficient depends on how the relaxation time changes with energy, and not on its length. The second set of values has scattering in proportion to the density of states, which in doped crystals missed measurements by more, nearly always falling short, and sometimes had the wrong sign.", "The highest power factor is sought among the dopings of 10¹⁷ to 10²¹ per cm³ that give the coefficient the carriers' own sign, and leave the Fermi level within 0.5 eV of the gap.", "Doping only moves the Fermi level in the static crystal's bands, which is crude at 10²¹ per cm³. Phonon drag and polarons are left out, and whether the crystal can be so doped or so heated isn't calculated.", "The remaining notes are on the crystal's structure and ground state.", "r²SCAN puts Cu's and Ag's filled d levels too high, so such a compound's gap is typically 0.6 to 1.1 eV too narrow, and can close."], "caution": "Some of these results are doubtful; see the notes after them.", "structure": {"cell": {"a": 11.938, "b": 7.113, "c": 6.653}, "sites": [["Ag", "8b", 0.1678, 0.1428, 0], ["Ge", "4a", 0, 0.3344, 0.4588], ["Se", "4a", 0, 0.347, 0.8302], ["S", "8b", 0.1554, 0.1912, 0.3758]], "relaxed_in": "r²SCAN", "starting_structure": "a calculated one, made by putting other elements into a structure from the Materials Project or the Crystallography Open Database and relaxing it with the learned potential PET-OMat"}, "values": {"net_doping_per_cm3": [1e+18, 1e+19, 1e+20, 1e+21], "seebeck_coefficient_microvolt_per_K": {"300 K": [-256, -97, -28, null], "600 K": [-350, -169, -56, null], "900 K": [-375, -223, -88, null]}, "seebeck_coefficient_with_scattering_by_density_of_states_microvolt_per_K": {"300 K": [-201, -54, 1, null], "600 K": [-286, -109, -2, null], "900 K": [-327, -153, -15, null]}, "seebeck_coefficient_by_axis_microvolt_per_K": {"a": {"300 K": [-255, -96, -26, null], "600 K": [-348, -167, -52, null], "900 K": [-369, -219, -81, null]}, "b": {"300 K": [-256, -98, -28, null], "600 K": [-351, -170, -56, null], "900 K": [-376, -223, -86, null]}, "c": {"300 K": [-255, -97, -29, null], "600 K": [-350, -170, -60, null], "900 K": [-378, -225, -93, null]}}, "conductivity_over_relaxation_time_1e18_per_ohm_m_s": {"300 K": [0.17, 1.5, 9.4, null], "600 K": [0.15, 1.4, 9.0, null], "900 K": [0.15, 1.2, 8.0, null]}, "conductivity_over_relaxation_time_by_axis_1e18_per_ohm_m_s": {"a": {"300 K": [0.14, 1.2, 7.2, null], "600 K": [0.12, 1.1, 6.8, null], "900 K": [0.12, 0.95, 6.0, null]}, "b": {"300 K": [0.14, 1.3, 7.9, null], "600 K": [0.12, 1.2, 7.5, null], "900 K": [0.13, 1.0, 6.7, null]}, "c": {"300 K": [0.23, 2.1, 13, null], "600 K": [0.2, 1.9, 13, null], "900 K": [0.21, 1.7, 11, null]}}, "undoped_seebeck_coefficient_microvolt_per_K": {"600 K": -483, "900 K": -329}, "undoped_seebeck_coefficient_with_scattering_by_density_of_states_microvolt_per_K": {"600 K": -635, "900 K": -408}, "undoped_seebeck_coefficient_by_axis_microvolt_per_K": {"a": {"600 K": -427, "900 K": -311}, "b": {"600 K": -489, "900 K": -330}, "c": {"600 K": -514, "900 K": -340}}, "undoped_conductivity_over_relaxation_time_1e18_per_ohm_m_s": {"600 K": 0.0027, "900 K": 0.064}, "undoped_conductivity_over_relaxation_time_by_axis_1e18_per_ohm_m_s": {"a": {"600 K": 0.0023, "900 K": 0.051}, "b": {"600 K": 0.0023, "900 K": 0.053}, "c": {"600 K": 0.0036, "900 K": 0.087}}, "undoped_carriers_of_each_sign_per_cm3": {"600 K": 1.6e+16, "900 K": 4.4e+17}, "fermi_level_above_the_conduction_band_bottom_eV": {"300 K": [-0.01, 0.1, 0.36, null], "600 K": [-0.08, 0.07, 0.34, null], "900 K": [-0.17, 0.02, 0.31, null]}, "conductivity_mass_in_electron_masses": {"300 K": [0.16, 0.18, 0.3, null], "600 K": [0.19, 0.2, 0.31, null], "900 K": [0.22, 0.23, 0.35, null]}, "seebeck_mass_in_electron_masses": {"300 K": [0.15, 0.16, 0.2, null], "600 K": [0.16, 0.17, 0.21, null], "900 K": [0.18, 0.18, 0.22, null]}, "highest_power_factor_over_relaxation_time_1e10_W_per_m_K2_s": {"300 K": 1.5, "600 K": 4.1, "900 K": 7.0}, "doping_at_that_power_factor_per_cm3": {"300 K": 5e+18, "600 K": 2e+19, "900 K": 3e+19}, "seebeck_coefficient_at_that_power_factor_microvolt_per_K": {"300 K": -134, "600 K": -139, "900 K": -142}, "gap_of_these_bands_eV": 0.78}, "ground_state": {"method": "r²SCAN", "program": "dft", "energy_above_hull_meV_per_atom": 9, "magnetic_order": "none"}, "notes_on_the_results": {"notes": ["The undoped crystal's own electrons and holes change the coefficient by 10 μV/K or more up to 10¹⁸ per cm³ at 900 K, and the second set's often at heavier doping and lower temperature too. Those values hang on the gap, and on giving electrons and holes the same relaxation time. r²SCAN usually makes a gap too narrow. HSE06 gives these bands a gap of 1.45 eV.", "The bands have a gap of 0.78 eV, against a gap of 0.80 eV without spin–orbit coupling.", "Within 0.3 eV of their bottom, the conduction bands have minima at Γ (one valley).", "The undoped values hang on the gap, and the coefficient above all on the assumption that electrons and holes have the same relaxation time. At 600 K they hold only for a perfect crystal, since a real one's defects can outnumber so few carriers. At 300 K the gap is too wide for the sums to give them.", "A null Seebeck coefficient at one doping is where the Fermi level would lie over 0.5 eV beyond the gap, which wasn't calculated."]}, "run_times": {"this_property": ["r²SCAN+SOC single point with band energies, 4 runs (12 atoms, 72 k-points): from 30 s (bands at 25 k-points) to 68 s (bands at 88 k-points) on 16 vCPUs (AMD EPYC), summing to 3.0 min.", "BoltzTraP2, band interpolation and Boltzmann transport (12 atoms, 16 bands, 152 irreducible k-points): 8 s on 4 vCPUs (AMD EPYC).", "BoltzTraP2, band interpolation and search for valleys (12 atoms, 16 bands, 152 irreducible k-points): 6 s on 4 vCPUs (AMD EPYC).", "Together these used 49 vCPU-minutes."]}}